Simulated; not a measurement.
{"formula": "LaAtBr", "space_group": "Cmcm", "property": "relaxed structure and formation energy", "method": {"name": "r²SCAN+rVV10", "program": "our DFT code", "known_error": "On layered crystals in our tests, it missed measured formation enthalpies by 0.08 eV per atom and volumes by 1.9% on average."}, "notes": ["A learned potential took the relaxation's first steps, and DFT finished it. No distortion of lower symmetry was looked for, except any that an order of spins or orbitals brings, so the crystal may be unstable against one.", "The values with spin–orbit coupling rest on a further run, with no atom moved. All the others leave it out. In our tests on six compounds, our DFT code and VASP differed by 0.01 eV per atom on average in the coupling's effect on the formation energy.", "The hull is built from a list of measured and predicted phases of these elements, in the same method. Most of those were relaxed by a learned potential and then loosely by DFT, which in a few left the potential's cell as it was.", "The states at the Fermi level are averaged over about 0.1 eV.", "Nearly all the compounds of At from which the hull is built are copies of like elements' compounds, so a missing competing phase is likelier than usual.", "Spin–orbit coupling, left out unless a result names it, is strong in At. In our r²SCAN tests it raised four astatides' formation energies by 0.2 eV per At atom, lowered KAtF₄'s by as much, and narrowed the astatides' gaps by up to 0.9 eV.", "Astatine has no stable isotope, so this crystal is radioactive."], "structure": {"cell": {"a": 5.417, "b": 14.424, "c": 5.45}, "sites": [["La", "4c", 0, 0.2498, 0.25], ["At", "4c", 0, 0.6043, 0.25], ["Br", "4c", 0, 0.8634, 0.25]], "relaxed_in": "r²SCAN+rVV10", "before_relaxation": {"source": "a guess, made by putting other elements into another crystal's structure, with its cell estimated from like compounds, by learned potentials and a fit to DFT's volumes", "space_group": "P2_1/m", "cell": {"a": 5.425, "b": 5.505, "c": 8.448, "beta": 108.23}, "sites": [["La", "2e", 0.2488, 0.25, 0.4972], ["At", "2e", 0.6103, 0.25, 0.2177], ["Br", "2e", 0.8412, 0.25, 0.6862]]}}, "values": {"formation_energy_eV_per_atom": -1.707, "energy_above_hull_meV_per_atom": 32, "band_gap_eV": 0.0, "states_at_fermi_level_per_eV_per_atom": 0.34, "unenhanced_sommerfeld_coefficient_mJ_per_K2_per_mol_of_atoms": 0.8, "density_g_per_cm3": 6.69, "volume_Å3_per_atom": 35.49, "magnetic_order": "none", "formation_energy_with_spin_orbit_eV_per_atom": -1.636, "band_gap_with_spin_orbit_eV": 0.0, "states_at_fermi_level_with_spin_orbit_per_eV_per_atom": 0.34, "dimensions_of_bonding": 2, "is_polar": false, "nearest_neighbours_Å": {"La–Br": 3.17, "La–At": 3.43}, "neighbours": {"La": "4 Br (2 at 3.17 and 2 at 3.18 Å), 4 At (2 at 3.43 and 2 at 3.44 Å) and 4 La at 3.84 Å [LaBr₄At₄ cube]", "At": "4 La (2 at 3.43 and 2 at 3.44 Å)", "Br": "4 La (2 at 3.17 and 2 at 3.18 Å)"}, "lowest_mixture_of_other_formulas": [{"formula": "LaAt2", "space_group": "P6_3/mmc", "share_of_atoms": 0.5, "formation_energy_eV_per_atom": -1.4, "structure_is_by_analogy": true}, {"formula": "La2Br5", "space_group": "P2_1/m", "share_of_atoms": 0.389, "formation_energy_eV_per_atom": -2.213, "structure_is_from": "the Materials Project"}, {"formula": "LaBr", "space_group": "P6_3/mmc", "share_of_atoms": 0.111, "formation_energy_eV_per_atom": -1.605, "structure_is_by_analogy": true}], "energy_above_that_mixture_meV_per_atom": 32}, "notes_on_the_results": {"notes": ["The crystal's relaxation began in space group P2_1/m with 6 atoms in the primitive cell, and ended within 0.03 Å of the higher symmetry of space group Cmcm.", "Through its 4 Br, La shares edges with 4 La, and corners with 4 La (La–Br–La 118°). That count leaves out At.", "The strongest bonds, judged by their lengths, form layers, and the shortest contact between those is At–At at 4.06 Å.", "The formation energy is relative to double hcp La, solid At₂ (a calculated form, as the solid has never been made) and solid Br₂.", "No other structure of this formula was found to lie lower.", "No lower state came from starting with parallel or opposed spins. The first, coarse run had moments, which died in the relaxation."]}, "run_times": {"relaxation_and_ground_state": ["The learned potential PET-MAD, first guess at the structure, which DFT may not use (6 atoms): 12 s on 4 vCPUs (AMD EPYC).", "Our DFT code, r²SCAN+rVV10 single point, 4 runs (6 atoms): from 26 s (180 k-points, light settings) to 98 s (36 k-points, spin-polarised) on 4 vCPUs (Intel Xeon), summing to 3.2 min.", "Our DFT code, r²SCAN+rVV10 single point, 8 runs (spin-polarised, light settings): from 21 s (6 atoms, 160 k-points) to 2.1 min (12 atoms, 80 k-points) on 16 vCPUs, summing to 7.4 min.", "Our DFT code, r²SCAN+rVV10 relaxation, unconverged (6 atoms, 180 k-points, spin-polarised, 30 steps): 7.5 min on 16 vCPUs (Intel Xeon).", "Our DFT code, r²SCAN+rVV10 relaxation, 3 runs (6 atoms): from 2.1 min (200 k-points, spin-polarised, 5 steps) to 5.2 min (420 k-points, 11 steps) on 16 vCPUs (Intel Xeon), summing to 9.4 min.", "Our DFT code, r²SCAN+rVV10 single point with band energies (6 atoms, 216 k-points, bands at 304 k-points): 33 s on 16 vCPUs (Intel Xeon).", "Our DFT code, r²SCAN+rVV10 single point with density of states (6 atoms, 90 k-points, 720-point k-mesh for the density of states): 19 s on 16 vCPUs (Intel Xeon).", "Our DFT code, r²SCAN+rVV10+SOC single point with density of states (6 atoms, 90 k-points, 720-point k-mesh for the density of states): 2.5 min on 16 vCPUs (Intel Xeon).", "Together these used 7.6 vCPU-hours."]}}